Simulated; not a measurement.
{"formula": "FeBPO4(OH)2", "space_group": "P3_221", "property": "effective masses", "method": {"name": "r²SCAN+U without spin–orbit coupling or phonons, as the bare bands' conductivity masses, averaged over each edge's carriers at 300 K", "program": "The DFT code and BoltzTraP2 26.3.1"}, "notes": ["A carrier's mass is the harmonic mean over directions.", "The distance to the next band is the least at one k-point, among the states within 0.1 eV of the edge.", "A density-of-states mass is that of one band with both spins which would hold as many carriers.", "The moments are held in their order, which a real crystal may have lost at 300 K. Another order, even of nearly the same energy, can halve or double a heavy mass.", "Values are capped at 50 mₑ. A heavier mass is only rough, and the interpolation's noise can make it far too light.", "These masses can depend strongly on the U, and with the same U two codes differed by a quarter in one of our tests. Real carriers in such a crystal may hop as small polarons, which are left out.", "The remaining notes are on the crystal's structure and ground state.", "In our tests on oxides, the gap in r²SCAN with a U missed measured ones by 0.5 eV on average, and was about as often too wide as too narrow.", "r²SCAN+U can choose the wrong magnetic order, or give one to a crystal that really has none."], "caution": "Some of these results are doubtful; see the notes after them.", "structure": {"cell": {"a": 7.498, "c": 12.875}, "sites": [["Fe", "3a", 0.1383, 0, "2/3"], ["Fe", "3b", 0.2373, 0, "1/6"], ["H", "6c", 0.1153, 0.6414, 0.6664], ["H", "6c", 0.2678, 0.5683, 0.9225], ["B", "6c", 0.2597, 0.5712, 0.4577], ["P", "6c", 0.0656, 0.3199, 0.0965], ["O", "6c", 0.0313, 0.2221, 0.6667], ["O", "6c", 0.077, 0.475, 0.5261], ["O", "6c", 0.0923, 0.8844, 0.5129], ["O", "6c", 0.1709, 0.7512, 0.7171], ["O", "6c", 0.2158, 0.5522, 0.852], ["O", "6c", 0.2504, 0.7342, 0.394]], "relaxed_in": "r²SCAN+U (U = 2.5 eV on Fe)", "starting_structure": "a calculated one from the Materials Project"}, "values": {"electron_mass_mₑ": "over 50", "electron_masses_by_direction_mₑ": {"in the ab plane": "over 50", "along c": "over 50"}, "electron_density_of_states_mass_mₑ": 13, "effective_density_of_conduction_states_at_300_K_per_cm3": 1.1e+21, "conduction_bottom_at": "Γ", "distance_to_the_next_conduction_band_of_its_spin_eV": 0.0, "distance_to_the_conduction_bottom_of_the_other_spin_eV": 0.5, "hole_mass_mₑ": 14, "hole_masses_by_direction_mₑ": {"in the ab plane": "over 50", "along c": 4.8}, "hole_density_of_states_mass_mₑ": 11, "effective_density_of_valence_states_at_300_K_per_cm3": 9.5e+20, "valence_top_at": "L", "distance_to_the_next_valence_band_of_its_spin_eV": 0.0, "distance_to_the_valence_top_of_the_other_spin_eV": 1.3}, "ground_state": {"method": "r²SCAN+U", "program": "dft", "energy_above_hull_meV_per_atom": 0, "magnetic_order": "ferromagnetic", "kind_of_order_is_decided_in_this_method": false}, "notes_on_the_results": {"notes": ["Electrons, whose edge lies at Γ: 73 mₑ in the ab plane and 81 along c, with a harmonic mean of 75. Their density-of-states mass, that of one band with both spins which would hold as many carriers as all their valleys do, is 12.5 mₑ. At the edge's own wavevector, the next band of its spin lies 0.02 eV higher. Among the states within 0.1 eV of the edge, that vertical distance falls to zero. The other spin's edge lies about 0.50 eV higher.", "Holes, whose edge lies at L: 7200 mₑ in the ab plane and 4.80 along c, with a harmonic mean of 14.4. Their density-of-states mass, that of one band with both spins which would hold as many carriers as all their valleys do, is 11.2 mₑ. At the edge's own wavevector, the next band of its spin lies 0.15 eV lower. Among the states within 0.1 eV of the edge, that vertical distance falls to zero. The other spin's edge lies about 1.30 eV lower.", "The remaining notes are on the crystal's structure and ground state.", "The magnetic order is undecided, since the lowest states are too close to rank with confidence."], "on_the_method": {"known_error": "We have no test on magnets or on bands as narrow as its electrons' and holes', whose masses depend strongly on the functional and the U, and whose real carriers often hop as small polarons."}}, "run_times": {"this_property": ["r²SCAN+U single point with band energies, 8 runs (66 atoms, 72 k-points, spin-polarised): from 64 s (bands at 1 k-point) to 17 min (bands at 160 k-points) on 16 vCPUs, summing to 49 min.", "BoltzTraP2, band interpolation and Boltzmann transport (66 atoms, 18 bands, 186 irreducible k-points): 6 s on 4 vCPUs (Intel Xeon).", "Together these used 13 vCPU-hours."]}}